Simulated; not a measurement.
{"fragment": "RuF4", "formula": "RuF4", "face": "CsCl-type RuSi(110)", "about": "Part of a network of reactions for the thermal atomic layer deposition of RuSi on itself. The slab was cut from the crystal at rev-vdW-DF2's lattice (a = 2.931 Å), and is 6.3 Å thick, with its lowest 50% of atoms held and Ru and Si outermost. In rev-vdW-DF2 it had the lowest surface energy of 8 endings of 5 low-index faces that aren't polar, each in its smallest cell, at chemical potentials midway between those of the film's equilibria with its two neighbouring solids. In rev-vdW-DF2's tests of this slab with Cl, CO and an adatom, a finer k-mesh than the energies' moved an energy of adsorption by up to 0.03 eV (1.5%), a wider cell (where the site was the same) by 0.02 eV (1.1%), and more held layers by 0.04 eV (2.2%), where the percentages are of those energies' mean size. The film is taken to be this form of the crystal, though it may grow in another, or be amorphous.", "method": "Plane-wave PAW DFT. rev-vdW-DF2 made the structures and vibrations, from starts that learned potentials proposed, and r²SCAN+rVV10, optB88-vdW and RPBE are single points on those structures. optB88-vdW is close kin to rev-vdW-DF2, so their agreement shows little, and RPBE has no dispersion, so it binds large fragments too weakly. A star marks what is adsorbed. Each fragment is alone in its cell on a clean face, where a film that grows is crowded and rough. Energies are electronic, with no zero-point energy unless they say so. The slab is Ru32Si32, with its lowest 32 atoms held, in a cell of 0.97 nm² by 22.5 Å, with a dipole correction. Its k-mesh is 2×2 shifted for structures and 3×3 for energies, which are extrapolated from a Gaussian smearing of 0.2 eV. Each energy had a search for lower electronic states. rev-vdW-DF2's also tested for a magnet, and the other methods have spin only where it found one. Free molecules and solids were relaxed in rev-vdW-DF2 too, in cells and meshes of their own, and each method has one cutoff for them and the slab. Atoms count as bonded within 1.22 times the sum of their covalent radii plus 0.1 Å, and hollows of different stacking aren't told apart. Wavenumbers are with the slab held still, so by the reduced mass the stretch of a bond to one of its atoms is too low, by up to about half where that atom is much the lighter.", "search": "The learned potential PET-MAD relaxed 112 starts, which were made by docking it at random sites. It then tried 96 changes to the lowest. Another learned potential relaxed 144 more starts. DFT relaxed 5 of the proposed structures.", "known_errors": ["Against 9 binding energies of H, O and small molecules on Ru, Rh and Ir, derived from measurements, the mean absolute error was 0.33 eV (29% of the mean size) in rev-vdW-DF2, 0.49 (43%) in r²SCAN+rVV10, 0.33 (29%) in optB88-vdW and 0.29 (25%) in RPBE. In rev-vdW-DF2, all of them were too strong. RPBE's error is mostly that of NH₃ and two alkanes, which it binds too weakly or not at all. In rev-vdW-DF2, 7 differences between them of over 0.2 eV (0.61 on average) were 25% off, and 100% had the right sign. So rev-vdW-DF2 missed our pass mark (0.2 eV and 25%, with differences under 50% off and 85% right in sign). Trends between faces are barely tested. No measured case had a halogen, a precursor or a large ligand, or was on Mo or a compound.", "In all 26 whole reactions that were checked against tabulated enthalpies (of metal halides, carbonyls and RuO₄), all four methods put the way from the gaseous precursor to the film too far uphill, by a mean 1.6 to 1.9 eV a molecule (47% to 57% of the mean size). Their spread doesn't show this error, and how it's shared among the steps is unknown.", "A random 75 early fragments were searched again, about three times as hard and from another seed. In rev-vdW-DF2 that found a state over 0.1 eV lower (3% of a mean formation energy) in 6 of them, by at most 0.8 eV. The larger ones among them had had about 50 to 65 starts on PET-MAD, where later ones have 112."], "first_starts_that_became_something_else_on_PET-MAD": {"RuF3* + F*": 10}, "adsorption_energy_eV": {"reaction": "RuF4(g) → RuF4*", "unpaired_electrons_in_the_gas": 4, "rev-vdW-DF2": -3.77, "r²SCAN+rVV10": -3.48, "optB88-vdW": -4.17, "RPBE": -2.31, "range": "1.86 eV, 54% of their mean size (0.69 eV without RPBE)", "signs": "agree"}, "formation_energy_eV": {"reaction": "Ru(solid) + 4 HF(g) → RuF4* + 2 H2(g)", "rev-vdW-DF2": 0.3, "r²SCAN+rVV10": 0.09, "optB88-vdW": -0.45, "RPBE": 1.26, "range": "1.71 eV, 326% of their mean size (0.75 eV without RPBE)", "signs": "differ"}, "desorption": {"about": "Whole, by detailed balance with an ideal gas, assuming that every collision sticks with no barrier, on 15 sites a nm². It may react sooner. The adsorbate's atoms vibrate harmonically on a rigid slab, with imaginary modes and those under 50 cm⁻¹ raised to that, which understates the entropy of what is loosely bound.", "°C": [200, 300, 400], "rev-vdW-DF2_zero_point_change_on_adsorbing_eV": 0.02, "free_energy_of_adsorption_at_10_Pa_eV": {"rev-vdW-DF2": [-2.25, -1.94, -1.64], "r²SCAN+rVV10": [-1.96, -1.66, -1.36], "optB88-vdW": [-2.65, -2.34, -2.04], "RPBE": [-0.79, -0.48, -0.18]}, "log10_rate_constant_per_s": {"rev-vdW-DF2": [-20.2, -13.4, -8.6], "r²SCAN+rVV10": [-17.1, -10.8, -6.4], "optB88-vdW": [-24.4, -16.9, -11.6], "RPBE": [-4.6, -0.5, 2.3], "range": [19.8, 16.4, 13.9], "range_without_RPBE": [7.3, 6.1, 5.2]}}, "in_rev-vdW-DF2": {"bonded": "Ru to 1 Ru; F to 1 Si (×4)", "bonds_to_the_slab_Å": {"Ru1–Ru(s)": [2.42], "F2–Si(s)": [1.8], "F3–Si(s)": [1.8], "F4–Si(s)": [1.8], "F5–Si(s)": [1.8]}, "own_bonds_Å": {"Ru1–F2": 2.12, "Ru1–F3": 2.12, "Ru1–F4": 2.12, "Ru1–F5": 2.12}, "bader_charge_e": -2.29, "bader_charges_e": {"Ru1": 0.91, "F2": -0.8, "F3": -0.8, "F4": -0.8, "F5": -0.8}, "work_function_eV": {"clean": 5.14, "with_it": 5.18}, "d_band_centre_of_the_bonded_atoms_when_clean_eV": -1.33, "largest_move_of_a_slab_atom_Å": 0.44, "wavenumbers_cm-1": "90 113 137 176 180 211 229 295 296 312 317 387 388 393 400", "poses_and_their_eV_above_it_on_the_structures_mesh": [["Ru to 1 Ru; F to 1 Si (×4)", 0.0], ["Ru to 1 Ru; F to 1 Si (×3)", 0.16], ["Ru to 2 Ru and 2 Si; F to 1 Ru (×2); F to 1 Si (×2)", 0.34], ["Ru to 1 Ru and 2 Si; F to 1 Ru (×2); F to 1 Si", 0.39], ["Ru to 2 Ru and 1 Si; F to 1 Ru (×4)", 0.59]], "structure_Å": "Ru1 0.00 0.00 2.22; F2 -0.55 2.05 2.18; F3 -2.11 -0.17 2.18; F4 2.11 0.17 2.18; F5 0.54 -2.05 2.18; Ru(s) 0.00 0.00 -0.20; Si(s) -0.84 2.38 0.43; Si(s) -2.52 0.00 0.43; Si(s) 2.52 0.00 0.43; Si(s) 0.84 -2.38 0.43"}, "run_times": ["a search for a fragment's poses with the learned potential PET-MAD (69 atoms): 305 s on 16 vCPUs (AMD EPYC).", "relaxations with a learned potential, and not DFT (69 atoms): 16 s on one shared H100.", "rev-vdW-DF2 relaxation of a slab, 6 runs (64 to 69 atoms): 22 to 451 s each on 16 vCPUs (AMD EPYC, Intel Xeon).", "rev-vdW-DF2 single point on a slab, with a search for lower electronic states, 3 runs (64 to 69 atoms): 13 to 152 s each on 16 vCPUs (AMD EPYC).", "r²SCAN+rVV10 single point on a slab, with a search for lower electronic states, 2 runs (64 to 69 atoms): 57 to 407 s each on 16 vCPUs (AMD EPYC, Intel Xeon).", "optB88-vdW single point on a slab, with a search for lower electronic states, 2 runs (64 to 69 atoms): 25 to 32 s each on 16 vCPUs (AMD EPYC).", "RPBE single point on a slab, with a search for lower electronic states, 2 runs (64 to 69 atoms): 15 to 26 s each on 16 vCPUs (AMD EPYC).", "rev-vdW-DF2 force constants of an adsorbate by finite differences in the DFT code (69 atoms): 800 s on 16 vCPUs (Intel Xeon)."]}